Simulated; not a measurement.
{"formula": "AuSn", "space_group": "P6_3/mmc", "property": "relaxed structure and ground state", "method": {"name": "BEEF-vdW", "program": "VASP 6.6.1", "in_general": "The crystal is relaxed with density functional theory in VASP, a plane-wave PAW code, using BEEF-vdW, a nonlocal van der Waals functional that was trained on molecules, solids and surfaces, with spin. DFT starts from a learned potential's guess (PET-MAD or PET-OMat) where that lies near the starting structure, and from the starting structure too where the guess goes far. A few collinear magnetic orders are tried wherever a moment survives, and the relaxation keeps the starting symmetry unless such an order lowers it. All this is at 0 K, for perfectly ordered crystals, without zero-point energy, spin–orbit coupling or a Hubbard U. VASP gives the energies, forces and stresses, and our own optimiser moves the atoms and the cell, with the stress corrected for the finite cutoff."}, "structure": {"cell": {"a": 4.46, "c": 5.781}, "sites": [["Au", "2a", 0, 0, 0], ["Sn", "2c", "1/3", "2/3", 0.25]], "relaxed_in": "BEEF-vdW", "starting_structure": "a measured one from the Crystallography Open Database", "before_relaxation": {"space_group": "P6_3/mmc", "cell": {"a": 4.323, "c": 5.523}, "sites": [["Au", "2a", 0, 0, 0], ["Sn", "2c", "1/3", "2/3", 0.25]]}}, "values": {"volume_Å3_per_atom": 24.9, "density_g_per_cm3": 10.53, "formation_energy_eV_per_atom": -0.139, "band_gap_eV": 0.0, "magnetic_order": "none"}, "measured": ["Measured at an unlisted temperature: a = 4.323 Å and c = 5.523 Å (Zeitschrift für Physikalische Chemie, Abteilung B: Chemie der Elementarprozesse, Aufbau der Materie 14, 91, 1931; COD 1510301). Cells that old were often given in kX units, and so may be 0.2% too short. The relaxed volume is 11.4% larger."], "notes_on_the_results": {"notes": ["Relaxed AuSn: space group P6_3/mmc, 4 atoms in the primitive cell, 24.90 Å³ per atom, 10.53 g/cm³", "Neighbours: Au has 2 Au at 2.89 Å and 6 Sn at 2.95 Å. Sn has 6 Au at 2.95 Å. The shortest Sn–Sn distance is 3.87 Å.", "Formation energy: −0.139 eV per atom, from fcc Au (space group Fm-3m) and grey Sn (space group Fd-3m).", "Magnetism: no moments. No lower state came from starting with parallel spins.", "Band gap (BEEF-vdW): none, so it is a metal. The density of states at the Fermi level, averaged over about 0.1 eV, is 0.38 per eV per atom."]}, "run_times": {"this_calculation": ["VASP, BEEF-vdW single point, 3 runs (4 atoms, light settings): from 20 s (294 k-points) to 30 s (294 k-points, spin-polarised) on 16 vCPUs (Intel Xeon), summing to 73 s.", "The learned potential PET-OMat, finite-difference Hessian to precondition DFT's relaxation, 2 runs (4 atoms): 8 to 9 s each on 4 vCPUs (Intel Xeon).", "VASP, BEEF-vdW relaxation, 2 runs (4 atoms, 3 steps): 64 s (294 k-points) and 2.5 min (1,296 k-points) on 16 vCPUs (Intel Xeon).", "VASP, BEEF-vdW single point with band energies (4 atoms, 567 k-points, bands at 109 k-points): 77 s on 16 vCPUs (Intel Xeon).", "Together these used 98 vCPU-minutes."]}}